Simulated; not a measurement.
{"formula": "Hf2Al", "space_group": "I4/mcm", "property": "surface energy and work function", "of": {"face": "(1 1 0)", "terminations": ["2 Hf, with Hf at 1.46 Å beneath it as cut", "Hf, with 2 Al at 0.95 Å beneath it as cut"]}, "method": {"name": "r²SCAN on a slab", "program": "dft", "known_error": "In our r²SCAN tests, work functions were 0.2 eV too low on average and up to 0.7 (37 faces of 16 crystals), and five elements' mean surface energies within 21% of measurement; compounds' are untested."}, "notes": ["The surface stress is rough: in our test on one face of a metal, it went from 0.8 to 1.9 N/m with the mesh and the thickness.", "The cut breaks 35.7 Hf–Hf (2.92 to 3.66 Å) and 15.9 Hf–Al (2.90 Å) bonds per nm², for the two new faces together.", "The slab's two sides differ, so its energy and stress are their means, and any pair of numbers is in the order of the terminations.", "The slab is bare and stoichiometric. A learned potential (PET-OMat) chose its cut and starting positions, from which r²SCAN relaxed it, with its middle held. A reconstruction may have been missed, and no other thickness was tried.", "The values leave out spin–orbit coupling."], "structure": {"cell": {"a": 6.815, "c": 5.232}, "sites": [["Hf", "8h", 0.1513, 0.6513, 0], ["Al", "4a", 0, 0, 0.25]], "relaxed_in": "r²SCAN", "starting_structure": "a calculated one from the Materials Project", "slab": {"atoms": 18, "thickness_A": 14.5, "surface_cell": {"a": 5.23, "b": 5.48, "gamma": 61.5}}}, "values": {"mean_surface_energy_J_per_m2": 2.14, "work_function_eV": [3.55, 3.53], "mean_tensile_surface_stress_averaged_over_directions_N_per_m": 0.5, "outer_atoms_move_out_from_slab_middle_A": [{"Hf": -0.16}, {"Hf": -0.47}]}, "ground_state": {"method": "r²SCAN", "program": "dft", "energy_above_hull_meV_per_atom": 37, "magnetic_order": "none"}, "run_times": {"this_property": ["The learned potential PET-OMat, first guess at the structure, which DFT may not use (6 atoms): 8 s on 4 vCPUs (AMD EPYC).", "The learned potential PET-OMat, screening and relaxations of candidate slabs, 4 runs (at most 112 atoms): from 33 s (1 face) to 3.1 min (14 faces) on 16 vCPUs, summing to 5.9 min.", "r²SCAN relaxation in a fixed cell, 4 runs (cell with vacuum): from 31 s (18 atoms, 49 k-points, 5 steps) to 2.0 min (60 atoms, 21 k-points, 6 steps) on 16 vCPUs, summing to 4.5 min.", "r²SCAN single point, 4 runs: from 23 s (6 atoms, 1,600 k-points) to 6.0 min (24 atoms, 100 k-points, cell with vacuum) on 4 vCPUs, summing to 9.7 min.", "r²SCAN single point, 4 runs: from 36 s (18 atoms, 121 k-points, cell with vacuum) to 2.7 min (60 atoms, 44 k-points, cell with vacuum) on 16 vCPUs (AMD EPYC), summing to 5.0 min.", "Together these used 4.8 vCPU-hours.", "These runs were for 4 cuts of its faces together."]}}